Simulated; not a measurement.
{"formula": "AlVO4", "space_group": "C2/m", "property": "point defect", "of": {"defect": "interstitial H"}, "method": {"name": "DD-RSH-CAM supercell at one k-point, with the atoms held where r²SCAN left them after a search in PBEsol, and corrected for its size", "program": "VASP 6.6.1, with our DFT code for the band gap and the permittivities, and pydefect 0.10.1 for the correction"}, "notes": ["Charges from +1 to −1 were calculated, in a supercell of 96 atoms whose images lie 9.6 Å apart. There, at one mean-value k-point, away from Γ, VASP relaxed ten defect structures with PBEsol, and then, with r²SCAN, the best at each charge that the defect held. A relaxation stops, often at its first step in the second functional, once it is predicted to gain under 4 meV more in the first or 8 meV in the second, and that gain is counted. One that runs out of steps may have up to 50 meV left. The size correction (after Kumagai and Oba) uses a static permittivity of 11 to 32 by axis.", "VASP then ran DD-RSH-CAM on three of the defect's structures and on the perfect cell, with the atoms held. Those are the states that were stable in r²SCAN or might become so, and the hybrid hasn't tested any other charge. The valence-band top is the perfect cell's highest level, moved by r²SCAN's step from its k-point to the true top, and the gap of 5.1 eV is DD-RSH-CAM's by our DFT code. DD-RSH-CAM's share of exact exchange falls from 100% at short range to 21% at long range, which is the inverse of the crystal's electronic permittivity, and is half way between at 0.3 Å. Where a band edge is made of d levels whose shell isn't full, DD-RSH-CAM's gap can be far too wide: by 1 to 3 eV in the monoxides from MnO to NiO (Liu et al., 2020, J. Phys.: Condens. Matter 32, 015502). In our tests it is 0.7 eV too wide in TiO₂, whose shell is empty, and in LiCoO₂, whose cobalt has no moment, it is 6.5 eV where HSE06 gives 4.2.", "Only its likeliest places were calculated, so a lower one may have been missed. Only the nearest neighbours are listed, so longer bonds may be left out.", "The remaining notes are on the crystal's structure and ground state.", "In our tests on thirteen oxides of pentavalent V, the gap in r²SCAN was from 13% narrower than the measured one to 30% wider, and more often wider."], "caution": "Some of these results are doubtful; see the notes after them.", "structure": {"cell": {"a": 11.665, "b": 3.601, "c": 6.372, "beta": 107.87}, "sites": [["Al", "4i", 0.2053, 0, 0.3179], ["V", "4i", 0.1012, 0, 0.7386], ["O", "4i", 0.0515, 0, 0.3465], ["O", "4i", 0.1405, 0, 0.0088], ["O", "4i", 0.2616, 0, 0.6476], ["O", "4i", 0.3667, 0, 0.3027]], "relaxed_in": "r²SCAN", "starting_structure": "a calculated one from the Alexandria database"}, "values": {"host_band_gap_eV": 5.07, "stable_charges": [1, 0], "transition_levels": [{"charges": "+1/0", "above_valence_band_eV": 2.33, "below_conduction_band_eV": 2.74}]}, "ground_state": {"method": "r²SCAN", "program": "our DFT code", "energy_above_hull_meV_per_atom": 11, "magnetic_order": "none"}, "notes_on_the_results": {"notes": ["As the Fermi level rises through the gap, the defect's charge goes from +1 to 0. (+1/0) lies 2.33 eV above the valence-band top and 2.74 eV below the conduction-band bottom. No negative state was found to be stable in the gap.", "Counting from the valence-band top, the study from r²SCAN's energies, in HSE06's gap of 3.9 eV, has (+1/0) at 2.62 eV. That puts (+1/0) 1.26 eV below HSE06's conduction-band bottom.", "At a charge of +1, it has 1 O at 0.99 Å. At a charge of 0, with one unpaired electron and 84% of the atoms' spin on one V, it has 1 O at 0.98 Å.", "At a charge of 0, DD-RSH-CAM leaves a force of 1.8 eV/Å, net of any in the perfect cell, on an atom, so that state might gain up to some tenths of an eV by relaxing.", "The remaining notes are on the crystal's structure and ground state.", "The crystal lies 11 meV per atom above another structure of this formula, one from the Materials Project in space group P-1."], "on_the_method": {"known_error": "This sort of defect wasn't checked systematically, but donors' levels deeper than 0.1 eV were 0.4 eV from measured ones on average, and anion vacancies' 0.2 eV."}}, "run_times": {"this_property": ["Our DFT code, r²SCAN DFPT permittivity and Born charges with their ground state (12 atoms, 120 k-points, further k-points of its own for the field's response): 9 s on 16 vCPUs (AMD EPYC).", "Our DFT code, RPA@r²SCAN dielectric matrix at one q-point with its ground state (12 atoms, 6 k-points, 1,143 empty bands, 150 eV screening cutoff): 22 s on 16 vCPUs (Intel Xeon).", "Our DFT code, DD-RSH-CAM single point (12 atoms, 80 k-points): 48 s on 16 vCPUs (Intel Xeon).", "Our DFT code, DD-RSH-CAM's screened stand-in single point with band energies (12 atoms, 80 k-points, bands at 8 k-points): 83 s on 16 vCPUs (Intel Xeon).", "Our DFT code, r²SCAN single point (12 atoms, 80 k-points): 7 s on 4 vCPUs (Intel Xeon).", "Our DFT code, HSE06 single point with band energies (12 atoms, 80 k-points, bands at 8 k-points): 76 s on 16 vCPUs (Intel Xeon).", "Our DFT code, r²SCAN single point with band energies (12 atoms, 196 k-points, bands at 4 k-points): 13 s on 4 vCPUs (Intel Xeon).", "Our DFT code, r²SCAN DFPT Γ-point phonons, permittivity and Born charges with their ground state (12 atoms, 120 k-points, further k-points of its own for the field's response): 20 s on 16 vCPUs (AMD EPYC).", "pydefect, finite-size charge corrections, 12 runs: 2 to 3 s each on 4 vCPUs, summing to 26 s.", "Its runs, timed or not, include those on the perfect crystal, and the semilocal search for the defect's structures."]}}